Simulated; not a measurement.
{"formula": "Sc3CoBi", "space_group": "P2_1/m", "property": "orbital make-up of the electronic states", "method": {"name": "r²SCAN, with Löwdin's projections of the states", "program": "our DFT code", "known_error": "In our tests on 61 crystals, our DFT code and VASP agreed within 0.05 eV on a centre and 1 point on a share nine times in ten, but another choice of orbitals often changes a share by 10 to 60% of itself, and typically moves a centre by 0.1 eV, or by 0.3 for an early metal's d and 0.7 for a metal's p."}, "notes": ["Our DFT code projects the states on free atoms' orbitals, made orthogonal by Löwdin's method, and our own script averages over energy, so counts and shares are approximate.", "A shell's centre is the mean energy of the middle 80% of its filled states, over all its element's atoms, and its marks are the means around their 10% and 90% points. Its count includes its share of the bonds, so a formally empty shell has one too.", "Energies are from the Fermi level, and states are counted down to −12 eV, or −17 for Sc 3d, Bi 6s and Bi 6p. A shell may have gaps between its marks, so its centre is a mean and needn't be a level. Weight in a distant band can pull a mark far out, and the centre too.", "Densities of states are of both spins, and are converged to about 5%, except beside narrow peaks and in dips. Those at the Fermi level are averaged over about 0.1 eV, so beside a steep edge they take in its tail.", "The rest of the states lies in shells that aren't named, such as most elements' outer s, or in no orbital, as between the atoms. Most metals' empty p shells aren't projected on, so their neighbours' counts and shares take in part of that weight.", "The d shell of Sc is wide enough to take in part of the neighbours' states, so its weight in the filled states and at the Fermi level can be too high.", "These states are calculated without spin–orbit coupling, which would split Bi 6p.", "The remaining notes are on the crystal's structure and ground state.", "r²SCAN puts the magnetic metals Cr, Fe and Co too low in energy beside many of their compounds, so one that has been made can seem unstable, most of all where that element is among its competing phases."], "caution": "The crystal's structure or ground state is in some doubt; see the notes after the results.", "values": {"filled_shells": {"Sc 3d": {"electrons_per_atom": 1.9, "centre_eV": -1.61, "lower_mark_eV": -3.7, "upper_mark_eV": -0.2}, "Co 3d": {"electrons_per_atom": 8.0, "centre_eV": -1.73, "lower_mark_eV": -2.7, "upper_mark_eV": -0.7}, "Bi 6s": {"electrons_per_atom": 1.7, "centre_eV": -11.4, "lower_mark_eV": -11.7, "upper_mark_eV": -9.6}, "Bi 6p": {"electrons_per_atom": 4.1, "centre_eV": -3.0, "lower_mark_eV": -4.4, "upper_mark_eV": -1.3}}, "states_at_the_fermi_level_per_eV_per_atom": 0.64, "mean_states_per_eV_per_atom_in_ranges_from_the_fermi_level": {"−1.5 to 0 eV": 1.02, "−0.3 to 0 eV": 0.75, "0 to 0.3 eV": 0.76, "0 to 1.5 eV": 0.97}, "shares_at_the_fermi_level_percent": {"Sc 3d": 66, "Co 3d": 14, "Bi 6p": 4, "the rest": 15}, "states_at_the_fermi_level_per_eV_per_atom_of_its_element": {"Sc 3d": 0.71, "Co 3d": 0.46, "Bi 6s": 0.01, "Bi 6p": 0.12}}, "structure": {"cell": {"a": 7.478, "b": 4.121, "c": 7.799, "beta": 115.08}, "sites": [["Sc", "2e", 0.0325, 0.25, 0.2442], ["Sc", "2e", 0.3268, 0.25, 0.9119], ["Sc", "2e", 0.6868, 0.25, 0.406], ["Co", "2e", 0.0677, 0.25, 0.5899], ["Bi", "2e", 0.6778, 0.25, 0.8011]], "relaxed_in": "r²SCAN", "starting_structure": "a calculated one from the Alexandria database"}, "ground_state": {"method": "r²SCAN", "program": "our DFT code", "energy_above_hull_meV_per_atom": 78, "magnetic_order": "antiferromagnetic"}, "notes_on_the_results": {"notes": ["Within 1.5 eV of the Fermi level the density of states, per eV and atom and averaged over about 0.1 eV, is highest (1.57) at −1.25 eV. It stays above half of that from −1.78 to −0.83 eV, which reaches beyond those 1.5 eV. Within 1.5 eV of the Fermi level it is lowest (0.64) at the Fermi level.", "The remaining notes are on the crystal's structure and ground state.", "DFT often gives a metal weak moments that the real one lacks, so this one's may not be real."]}, "run_times": {"this_property": ["Our DFT code, r²SCAN single point with density of states (20 atoms, 135 k-points, 720-point k-mesh for the density of states, spin-polarised): 3.3 min on 16 vCPUs (AMD EPYC)."]}}